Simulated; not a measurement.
{"formula": "Y2MnSe4", "space_group": "Fd-3m", "property": "magnetocrystalline anisotropy and orbital moments", "method": {"name": "r²SCAN with spin–orbit coupling, in the projected form, by second variation", "program": "dft", "known_error": "On insulators with first-row d³ or high-spin d⁵ ions in our tests, it missed the measured anisotropy by up to 0.35 meV per magnetic atom. On eight of those in the DFT code, second variation missed by up to 0.13 meV, which was half of that crystal's measured value, and gave the wrong sign for one with a tiny anisotropy. r²SCAN has no unique form for spins that can tilt. On 60 random magnets with small cells, in the DFT code but with older PAW data and coarser k-meshes, the spin–orbit part in its multicollinear form, which we trust less, differed from the projected form's by a median of 21%, and had the other sign for 6. In the projected form, second variation came within 10% of self-consistent runs for 56 of the 58 of those that had both."}, "notes": ["In the calculated order, spins are opposed in half of the Mn–Mn pairs at 4.99 Å. The real crystal's pattern can be another.", "The anisotropy is for 0 K, and includes the dipolar energy. We haven't tested the orbital moments against measurements.", "The remaining notes are on the crystal's structure and ground state.", "Without a U, the gap in r²SCAN+rVV10 of a compound with moments on an open d shell can be several times too narrow.", "r²SCAN+rVV10 can choose the wrong magnetic order, or give one to a crystal that really has none."], "structure": {"origin_choice": 2, "cell": {"a": 11.53}, "sites": [["Y", "16c", 0, 0, 0], ["Mn", "8b", 0.375, 0.375, 0.375], ["Se", "32e", 0.247, 0.247, 0.247]], "relaxed_in": "r²SCAN+rVV10", "starting_structure": "a calculated one, made by putting other elements into a structure from the Materials Project or the Crystallography Open Database and relaxing it with the learned potential PET-OMat"}, "values": {"anisotropy_constant_MJ_per_m3": 0.024, "anisotropy_energy_meV_per_magnetic_atom": 0.029, "easy_axis": "[110]", "hard_axis": "c", "direction_is_clear_of_the_known_error": false, "orbital_moments_μB": {"spins along [110]": {"Mn": 0.01}, "spins along [1 −1 0]": {"Mn": 0.01}}}, "ground_state": {"method": "r²SCAN+rVV10", "program": "dft", "energy_above_hull_meV_per_atom": 20, "magnetic_order": "antiferromagnetic"}, "notes_on_the_results": {"notes": ["Spin–orbit coupling is added to the collinear state by second variation. In r²SCAN the spin moments within atomic spheres are Mn ±4.35 μB. Without spin–orbit coupling, and on a rough k-mesh, the gap is about 1.5 eV.", "The easiest direction comes out as [110]. Spins along [1 −1 0] cost 0.0289 meV per magnetic atom more, and along c, the hardest, 0.0337. The barrier between the first two is K = 0.0242 MJ/m³, to within about 0.0002 from the k-points and their smearing. K is less than semilocal functionals usually miss by in an insulator, so which direction is easier isn't settled. The order has less symmetry than the crystal, and this is for the domain whose spins are reversed by the shortest step along [011] and kept by that along [110].", "In meV per magnetic atom, the energy along [1 −1 0] less that along [110] is made of −0.0045 from spin–orbit coupling in second variation and +0.0334 from the dipolar fields between the atoms (without a sample's shape). Half the change in each element's spin–orbit energy is Y −0.0012, Mn −0.0001, Se −0.0031. That splits what two elements cause together equally between them, and would add up to the first part if second order were exact.", "Orbital moments are means over a site's atoms, projected on orthogonalised (Löwdin) atomic orbitals, in second variation, and positive where parallel to the atom's spin.", "The dipolar part is summed over the spin density of the run without spin–orbit coupling. It leaves out each atom's field on itself, taking an atom to be all the points that lie nearest to it. With touching spheres as the atoms, it would be +0.0335 meV per magnetic atom, in place of +0.0334.", "In its projected form, r²SCAN sees the spin density only along the direction that is being tested, so a tilt of the spins away from that direction has no exchange field.", "The finest k-mesh has 144 points, with a smearing of 0.05 eV. The directions are compared by their free energies at that smearing. The PAW data and the cutoff, of 528 eV, are the defaults of the DFT code."]}, "run_times": {"this_property": ["r²SCAN single point (28 atoms, 18 k-points, spin-polarised): 15 s on 16 vCPUs (Intel Xeon).", "NumPy and SciPy, dipolar sum over the spin density: 17 s on 16 vCPUs (Intel Xeon).", "r²SCAN single point with force-theorem magnetic anisotropy, continued from the converged state, 2 runs (28 atoms, 18 k-points, spin-polarised): 58 s and 3.0 min (144-point k-mesh for the non-self-consistent bands) on 16 vCPUs (Intel Xeon).", "Together these used 71 vCPU-minutes."]}}